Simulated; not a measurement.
{"formula": "BaHfF6", "space_group": "R-3m", "property": "orbital make-up of the electronic states", "method": {"name": "r²SCAN, with Löwdin's projections of the states", "program": "our DFT code", "known_error": "In our tests on 61 crystals, our DFT code and VASP agreed within 0.05 eV on a centre and 1 point on a share nine times in ten, but another choice of orbitals often changes a share by 10 to 60% of itself, and typically moves a centre by 0.1 eV, or by 0.3 for an early metal's d and 0.7 for a metal's p."}, "notes": ["Our DFT code projects the states on free atoms' orbitals, made orthogonal by Löwdin's method, and our own script averages over energy, so counts and shares are approximate.", "A shell's centre is the mean energy of the middle 80% of its filled states, over all its element's atoms, and its marks are the means around their 10% and 90% points. Its count includes its share of the bonds, so a formally empty shell has one too.", "What a shell has below the lowest energy that is counted, as in the 2s bands of N, O and F, is left out, so its count can be short.", "Energies are from the valence-band top, and states are counted down to −12 eV, or −17 for Ba 5p. A shell may have gaps between its marks, so its centre is a mean and needn't be a level. Weight in a distant band can pull a mark far out, and the centre too.", "The shares of the highest filled and the lowest empty state are means over any states that are degenerate with them. Those within 0.3 eV can differ, since a flatter band nearby can outweigh that state.", "The rest of the states lies in shells that aren't named, such as most elements' outer s, or in no orbital, as between the atoms. At the lowest empty state it is so large that the named shells are a poor description. Most metals' empty p shells aren't projected on, so their neighbours' counts and shares take in part of that weight.", "The empty d shell of Ba is projected on for the shares, and not for the counts.", "The d shell of Ba is wide enough to take in part of the neighbours' states, so its weight in the filled states can be too high.", "These states are calculated without spin–orbit coupling, which would split Ba 5p and Hf 5d.", "The remaining notes are on the crystal's structure and ground state.", "The gap of a halide in r²SCAN is typically 25 to 35% too narrow, by our tests."], "values": {"filled_shells": {"Ba 5p": {"electrons_per_atom": 6.0, "centre_eV": -8.45, "lower_mark_eV": -8.7, "upper_mark_eV": -7.6}, "Hf 5d": {"electrons_per_atom": 1.5, "centre_eV": -2.46, "lower_mark_eV": -3.0, "upper_mark_eV": -1.7}, "F 2p": {"electrons_per_atom": 5.6, "centre_eV": -1.44, "lower_mark_eV": -2.8, "upper_mark_eV": -0.5}}, "shares_within_0.3_eV_of_the_valence_band_top_percent": {"F 2p": 99}, "shares_within_0.3_eV_of_the_conduction_band_bottom_percent": {"Hf 5d": 69, "F 2p": 12, "Ba 5d": 4, "the rest": 15}, "shares_of_the_highest_filled_state_percent": {"F 2p": 100}, "shares_of_the_lowest_empty_state_percent": {"Hf 5d": 43, "F 2p": 6, "Ba 5d": 1, "the rest": 50}}, "structure": {"cell": {"a": 7.537, "c": 7.525}, "sites": [["Ba", "3a", 0, 0, 0], ["Hf", "3b", 0, 0, 0.5], ["F", "18h", 0.1204, 0.8796, 0.6643]], "relaxed_in": "r²SCAN", "starting_structure": "a calculated one from the Alexandria database"}, "ground_state": {"method": "r²SCAN", "program": "our DFT code", "energy_above_hull_meV_per_atom": 36, "magnetic_order": "none"}, "notes_on_the_results": {"notes": ["The highest energy at which Ba 5p holds most of the states is −8.26 eV, and the next band begins 5.00 eV above that.", "The remaining notes are on the crystal's structure and ground state.", "The crystal lies 36 meV per atom above another structure of this formula, one built by analogy with a form of BaZrF₆, in space group P2_1/c."]}, "run_times": {"this_property": ["Our DFT code, r²SCAN single point with density of states, 2 runs (8 atoms, 5×5×5 k-mesh, 11×11×11 k-mesh for the density of states): 7 s each on 16 vCPUs (AMD EPYC).", "Of these, the runs added for the analysis of the shells (methods run: r²SCAN) used 1.9 vCPU-minutes.", "Of these, the runs added for the analysis of the band edges (methods run: r²SCAN) used 1.9 vCPU-minutes.", "A calculation may also rest on runs that weren't added for it."]}}